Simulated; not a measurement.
{"formula": "BaMg6Ga4", "space_group": "P-6m2", "property": "orbital make-up of the electronic states", "method": {"name": "r²SCAN, with Löwdin's projections of the states", "program": "our DFT code", "known_error": "In our tests on 61 crystals, our DFT code and VASP agreed within 0.05 eV on a centre and 1 point on a share nine times in ten, but another choice of orbitals often changes a share by 10 to 60% of itself, and typically moves a centre by 0.1 eV, or by 0.3 for an early metal's d and 0.7 for a metal's p."}, "notes": ["Our DFT code projects the states on free atoms' orbitals, made orthogonal by Löwdin's method, and our own script averages over energy, so counts and shares are approximate.", "A shell's centre is the mean energy of the middle 80% of its filled states, over all its element's atoms, and its marks are the means around their 10% and 90% points. Its count includes its share of the bonds, so a formally empty shell has one too.", "Energies are from the Fermi level, and states are counted down to −17 eV. A shell may have gaps between its marks, so its centre is a mean and needn't be a level. Weight in a distant band can pull a mark far out, and the centre too.", "Densities of states are of both spins, and are converged to about 5%, except beside narrow peaks and in dips. Those at the Fermi level are averaged over about 0.1 eV, so beside a steep edge they take in its tail.", "The rest of the states lies in shells that aren't named, such as most elements' outer s, or in no orbital, as between the atoms. Most metals' empty p shells aren't projected on, so their neighbours' counts and shares take in part of that weight.", "The empty d shell of Ba is projected on for the shares, and not for the counts.", "The d shell of Ba is wide enough to take in part of the neighbours' states, so its weight at the Fermi level can be too high.", "These states are calculated without spin–orbit coupling, which would split Ba 5p."], "values": {"filled_shells": {"Ba 5p": {"electrons_per_atom": 6.0, "centre_eV": -14.03, "lower_mark_eV": -14.1, "upper_mark_eV": -13.9}, "Ga 4s": {"electrons_per_atom": 1.6, "centre_eV": -6.31, "lower_mark_eV": -8.5, "upper_mark_eV": -2.6}, "Ga 4p": {"electrons_per_atom": 3.4, "centre_eV": -2.31, "lower_mark_eV": -5.5, "upper_mark_eV": -0.6}}, "states_at_the_fermi_level_per_eV_per_atom": 0.28, "mean_states_per_eV_per_atom_in_ranges_from_the_fermi_level": {"−1.5 to 0 eV": 0.38, "−0.3 to 0 eV": 0.32, "0 to 0.3 eV": 0.26, "0 to 1.5 eV": 0.36}, "shares_at_the_fermi_level_percent": {"Ga 4p": 59, "Ba 5d": 15, "Ga 4s": 5, "the rest": 21}, "states_at_the_fermi_level_per_eV_per_atom_of_its_element": {"Ba 5d": 0.45, "Ga 4s": 0.042, "Ga 4p": 0.44}}, "structure": {"cell": {"a": 7.92, "c": 4.492}, "sites": [["Ba", "1a", 0, 0, 0], ["Mg", "3j", 0.5328, 0.4672, 0], ["Mg", "3k", 0.2066, 0.7934, 0.5], ["Ga", "1c", "1/3", "2/3", 0], ["Ga", "3k", 0.7904, 0.2096, 0.5]], "relaxed_in": "r²SCAN", "starting_structure": "a calculated one from the Open Quantum Materials Database"}, "ground_state": {"method": "r²SCAN", "program": "our DFT code", "energy_above_hull_meV_per_atom": 0, "magnetic_order": "none"}, "notes_on_the_results": {"notes": ["Within 1.5 eV of the Fermi level the density of states, per eV and atom and averaged over about 0.1 eV, is highest (0.56) at −1.25 eV. It stays above half of that from −2.83 to −0.03 eV, which reaches beyond those 1.5 eV. Within 1.5 eV of the Fermi level it is lowest (0.26) at +0.20 eV."]}, "run_times": {"this_property": ["Our DFT code, r²SCAN single point with density of states, 2 runs (11 atoms, 200 k-points, 1,500-point k-mesh for the density of states): 28 to 31 s each on 16 vCPUs (AMD EPYC).", "Of these, the runs added for the analysis of the shells (methods run: r²SCAN) used 7.5 vCPU-minutes.", "Of these, the runs added for the analysis of the Fermi level (methods run: r²SCAN) used 8.3 vCPU-minutes.", "A calculation may also rest on runs that weren't added for it."]}}